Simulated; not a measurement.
{"formula": "Sc6Co5Cu", "space_group": "Immm", "property": "plasma frequency and Fermi velocity", "method": {"name": "r²SCAN", "program": "The DFT code and BoltzTraP2 26.3.1", "known_error": "In our tests on 28 metals, its plasma frequencies missed the measured ones by 13% in the median and were mostly too high, most of all in the magnets Fe and FeSn, at 1.7 and 2.6 times the measured."}, "notes": ["BoltzTraP2 interpolated the bands from 9786 irreducible k-points. The sums over the Fermi surface are at 300 K, without spin–orbit coupling. The plasma frequency is Drude's, unscreened. All electrons are taken to have one mean free path λ, which isn't calculated. Correlations that make electrons heavier are left out.", "These are the figures of the magnetic order that is given, and can change much with that order.", "The remaining notes are on the crystal's structure and ground state.", "r²SCAN puts the magnetic metals Cr, Fe and Co too low in energy beside many of their compounds, so one that has been made can seem unstable, most of all where that element is among its competing phases.", "r²SCAN can give a metal moments that are too large, or that the real one lacks, and can choose the wrong order."], "values": {"plasma_frequency_eV": 4.31, "rms_fermi_velocity_1e5_m_per_s": 5.34, "resistivity_times_mean_free_path_1e-16_ohm_m2": 15.3, "lowest_plasma_frequency_eV": 4.15, "highest_plasma_frequency_eV": 4.56, "resistivity_times_mean_free_path_along_best_axis_1e-16_ohm_m2": 13.4, "resistivity_times_mean_free_path_along_worst_axis_1e-16_ohm_m2": 16.8, "spin_polarisation_of_current_percent": 77}, "structure": {"cell": {"a": 4.479, "b": 6.347, "c": 13.397}, "sites": [["Sc", "4g", 0, 0.241, 0], ["Sc", "8l", 0, 0.2547, 0.3299], ["Co", "2b", 0, 0.5, 0.5], ["Co", "4i", 0, 0, 0.1661], ["Co", "4j", 0.5, 0, 0.3345], ["Cu", "2c", 0.5, 0.5, 0]], "relaxed_in": "r²SCAN", "starting_structure": "a calculated one from the Alexandria database"}, "ground_state": {"method": "r²SCAN", "program": "dft", "energy_above_hull_meV_per_atom": 3, "magnetic_order": "ferromagnetic"}, "notes_on_the_results": {"notes": ["The plasma frequency is 4.56 eV along b, 4.20 along a and 4.15 along c, with a root mean square of 4.31.", "The resistivity times λ is 13.4 × 10⁻¹⁶ Ω m² along b, 16.2 along a and 16.8 along c, with a harmonic mean of 15.3.", "The mean plasma frequency is 4.05 eV for the majority spin and 1.46 eV for the minority spin, which add in squares. In these sums the two spins have 0.27 and 0.13 states per eV and atom, with root-mean-square velocities of 6.07 and 3.22 × 10⁵ m/s. With one relaxation time, the current's spin polarisation is 77%, in favour of the majority spin."]}, "run_times": {"this_property": ["r²SCAN single point with band energies, 38 runs (12 atoms, 480 k-points, spin-polarised): from 29 s (bands at 77 k-points) to 68 s (bands at 454 k-points) on 16 vCPUs (AMD EPYC), summing to 30 min.", "BoltzTraP2, band interpolation and Boltzmann transport, 4 runs (12 atoms): from 9 s (12 bands, 77 irreducible k-points) to 16 s (13 bands, 1,178 irreducible k-points) on 4 vCPUs (AMD EPYC), summing to 48 s.", "BoltzTraP2, band interpolation and Boltzmann transport, 2 runs (12 atoms, 13 bands): 37 s (3,306 irreducible k-points) and 6.2 min (9,786 irreducible k-points) on 32 vCPUs (AMD EPYC).", "Together these used 12 vCPU-hours."]}}